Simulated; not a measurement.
{"formula": "CsLiHgS2", "space_group": "Cmme", "property": "point defect", "of": {"defect": "Hg vacancy"}, "method": {"name": "HSE06 supercell at one k-point, with the atoms held where r²SCAN+rVV10 left them after a search in PBEsol, and corrected for its size", "program": "VASP 6.6.1, with our DFT code for the band gap and the permittivities, and pydefect 0.10.1 for the correction"}, "notes": ["Charges from +4 to −2 were calculated, in a supercell of 50 atoms whose images lie 9.9 Å apart. There, at one mean-value k-point, away from Γ, VASP relaxed 28 defect structures with PBEsol, and then, with r²SCAN+rVV10, the best at each charge that the defect held. A relaxation stops, often at its first step in the second functional, once it is predicted to gain under 4 meV more in the first or 8 meV in the second, and that gain is counted. One that runs out of steps may have up to 50 meV left. The size correction (after Kumagai and Oba) uses a static permittivity of 7.2 to 9.1 by axis.", "At a charge of 0 or above, the vacancy's holes can bond the anions around it in many ways. So further starting structures brought those anions together, or moved one towards the empty site. The most promising new structures, if any, were also relaxed in r²SCAN+rVV10, and count where it finds them clearly lower. A still lower one isn't ruled out.", "Only the nearest neighbours are listed, so longer bonds may be left out.", "The remaining notes are on the crystal's structure and ground state.", "The gap in r²SCAN+rVV10 is typically 20 to 30% too narrow, by our tests.", "With spin–orbit coupling a gap in r²SCAN+rVV10 is usually too narrow, so it needn't be nearer the real one than the gap without."], "caution": "Some of these results are doubtful; see the notes after them.", "values": {"host_band_gap_eV": 3.49, "stable_charges": [1, 0, -2], "transition_levels": [{"charges": "+1/0", "above_valence_band_eV": 0.59, "below_conduction_band_eV": 2.9}, {"charges": "0/-2", "above_valence_band_eV": 1.66, "below_conduction_band_eV": 1.83}]}, "structure": {"cell": {"a": 6.146, "b": 14.265, "c": 6.137}, "sites": [["Cs", "4g", 0, 0.25, 0.26], ["Li", "4a", 0.25, 0, 0], ["Hg", "4d", 0, 0, 0.5], ["S", "8m", 0, 0.1057, 0.7886]], "relaxed_in": "r²SCAN+rVV10", "starting_structure": "a guess, made by putting other elements into another crystal's structure, and relaxing or resizing it with learned potentials"}, "ground_state": {"method": "r²SCAN+rVV10", "program": "our DFT code", "energy_above_hull_meV_per_atom": 0, "magnetic_order": "none"}, "notes_on_the_results": {"notes": ["VASP then ran HSE06 on five of the defect's structures and on the perfect cell, with the atoms held. Those are the states that were stable in r²SCAN or might become so, and the hybrid hasn't tested any other charge. The valence-band top is the perfect cell's highest level, moved by r²SCAN's step from its k-point to the true top, and the gap of 3.5 eV is HSE06's by our DFT code. These values leave out spin–orbit coupling, which narrows the ground state's gap by 0.20 eV.", "As the Fermi level rises through the gap, the defect's charge goes from +1 to 0, then −2. (+1/0) lies 0.59 eV above the valence-band top and 2.90 eV below the conduction-band bottom. (0/−2) lies 1.66 eV above the valence-band top and 1.83 eV below the conduction-band bottom. It takes more than one electron at once (negative U), and there the charge −1 lies 0.67 eV higher.", "Counting from the valence-band top, the study from r²SCAN+rVV10's energies, in the same gap, has (+1/0) at 0.59 eV; (0/−2) at 1.61 eV.", "At a charge of −2, one Hg atom nearby moves 1.5 Å, to lie between two empty sites, and then has 4 S at 2.62 Å and 2 Li at 3.00 Å, while 2 other Hg atoms move 1.0 to 1.1 Å towards the site. At a charge of 0, one S atom nearby moves 1.3 Å towards the site, and then has 1 S at 2.14 Å, while one other S atom moves 1.3 Å towards the site. At a charge of +1, with one unpaired electron and 91% of the atoms' spin on two S, one S atom nearby moves 1.4 Å towards the site, and then has 1 S at 2.00 Å, while one other S atom moves 1.3 Å towards the site.", "HSE06 often makes so wide a gap too narrow, by a few tenths of an eV or, in the widest, by over 2 eV, so levels may lie further from one edge or both than is given, and one just inside the true gap may be missed.", "The remaining notes are on the crystal's structure and ground state.", "Learned potentials relaxed some other structures of this formula and put them higher, and DFT didn't calculate them, so one may still be lower."], "on_the_method": {"known_error": "This sort of defect wasn't checked systematically, but donors' levels deeper than 0.1 eV were 0.3 eV from measured ones on average, and anion vacancies' 0.5 eV."}}, "run_times": {"this_property": ["Our DFT code, r²SCAN single point, 2 runs (10 atoms): 8 s (36 k-points) and 15 s (144 k-points) on 4 vCPUs (Intel Xeon).", "Our DFT code, r²SCAN single point with band energies, 4 runs (10 atoms): from 5 s (90 k-points, bands at 4 k-points) to 22 s (36 k-points, bands at 64 k-points) on 4 vCPUs, summing to 54 s.", "Our DFT code, HSE06 single point with band energies (10 atoms, 36 k-points, bands at 4 k-points): 46 s on 16 vCPUs (AMD EPYC).", "Our DFT code, r²SCAN DFPT Γ-point phonons, permittivity and Born charges with their ground state (10 atoms, 36 k-points, further k-points of its own for the field's response): 15 s on 16 vCPUs (AMD EPYC).", "pydefect, finite-size charge corrections, 36 runs: 2 to 7 s each on 4 vCPUs, summing to 96 s.", "Its runs, timed or not, include those on the perfect crystal, and the semilocal search for the defect's structures."]}}